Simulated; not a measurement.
{"formula": "PbBiO(PO4)", "space_group": "P-1", "property": "orbital make-up of the electronic states", "method": {"name": "r²SCAN, with Löwdin's projections of the states", "program": "our DFT code", "known_error": "In our tests on 61 crystals, our DFT code and VASP agreed within 0.05 eV on a centre and 1 point on a share nine times in ten, but another choice of orbitals often changes a share by 10 to 60% of itself, and typically moves a centre by 0.1 eV, or by 0.3 for an early metal's d and 0.7 for a metal's p."}, "notes": ["Our DFT code projects the states on free atoms' orbitals, made orthogonal by Löwdin's method, and our own script averages over energy, so counts and shares are approximate.", "A shell's centre is the mean energy of the middle 80% of its filled states, over all its element's atoms, and its marks are the means around their 10% and 90% points. Its count includes its share of the bonds, so a formally empty shell has one too.", "What a shell has below the lowest energy that is counted, as in the 2s bands of N, O and F, is left out, so its count can be short.", "Energies are from the valence-band top, and states are counted down to −12 eV, or −17 for Pb 6s and Bi 6s. A shell may have gaps between its marks, so its centre is a mean and needn't be a level. Weight in a distant band can pull a mark far out, and the centre too.", "The shares of the highest filled and the lowest empty state are means over any states that are degenerate with them. Those within 0.3 eV can differ, since a flatter band nearby can outweigh that state.", "The rest of the states lies in shells that aren't named, such as most elements' outer s, or in no orbital, as between the atoms.", "These states are calculated without spin–orbit coupling, which would split Bi 6p and Pb 6p.", "The remaining notes are on the crystal's structure and ground state.", "With spin–orbit coupling a gap in r²SCAN is usually too narrow, so it needn't be nearer the real one than the gap without."], "values": {"filled_shells": {"Pb 6s": {"electrons_per_atom": 1.9, "centre_eV": -4.85, "lower_mark_eV": -7.4, "upper_mark_eV": -0.2}, "Pb 6p": {"electrons_per_atom": 0.8, "centre_eV": -3.19, "lower_mark_eV": -5.9, "upper_mark_eV": -1.1}, "Bi 6s": {"electrons_per_atom": 1.7, "centre_eV": -8.0, "lower_mark_eV": -10.2, "upper_mark_eV": -1.1}, "Bi 6p": {"electrons_per_atom": 1.4, "centre_eV": -3.53, "lower_mark_eV": -6.7, "upper_mark_eV": -0.9}, "P 3p": {"electrons_per_atom": 1.0, "centre_eV": -5.13, "lower_mark_eV": -6.3, "upper_mark_eV": -3.1}, "O 2p": {"electrons_per_atom": 5.0, "centre_eV": -2.76, "lower_mark_eV": -6.3, "upper_mark_eV": -0.7}}, "shares_within_0.3_eV_of_the_valence_band_top_percent": {"O 2p": 73, "Pb 6s": 18, "Bi 6s": 3, "Bi 6p": 2, "Pb 6p": 2, "the rest": 2}, "shares_within_0.3_eV_of_the_conduction_band_bottom_percent": {"Bi 6p": 47, "Pb 6p": 20, "O 2p": 12, "Bi 6s": 4, "P 3p": 2, "the rest": 15}, "shares_of_the_highest_filled_state_percent": {"O 2p": 73, "Pb 6s": 22, "Pb 6p": 2, "Bi 6p": 1, "the rest": 2}, "shares_of_the_lowest_empty_state_percent": {"Bi 6p": 39, "Pb 6p": 37, "O 2p": 4, "P 3p": 1, "the rest": 19}}, "structure": {"cell": {"a": 5.894, "b": 6.939, "c": 6.992, "alpha": 106.97, "beta": 108.67, "gamma": 102.01}, "sites": [["Pb", "2i", 0.1634, 0.1181, 0.3257], ["Bi", "2i", 0.3863, 0.7293, 0.9464], ["P", "2i", 0.186, 0.6581, 0.3615], ["O", "2i", 0.0211, 0.2384, 0.6394], ["O", "2i", 0.0619, 0.42, 0.2024], ["O", "2i", 0.2604, 0.9941, 0.9619], ["O", "2i", 0.3414, 0.6695, 0.5912], ["O", "2i", 0.3737, 0.781, 0.2907]], "relaxed_in": "r²SCAN", "starting_structure": "a calculated one from the Materials Project"}, "ground_state": {"method": "r²SCAN", "program": "our DFT code", "energy_above_hull_meV_per_atom": 0, "magnetic_order": "none"}, "notes_on_the_results": {"notes": ["The remaining notes are on the crystal's structure and ground state.", "Without spin–orbit coupling, a wide gap in r²SCAN of an oxide of Bi is typically within about 10% of the measured edge of absorption."]}, "run_times": {"this_property": ["Our DFT code, r²SCAN single point with density of states (16 atoms, 80 k-points, 891-point k-mesh for the density of states): 79 s on 16 vCPUs (AMD EPYC)."]}}